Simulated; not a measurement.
{"formula": "RbInH2", "space_group": "Pnma", "property": "effective masses", "method": {"name": "r²SCAN without spin–orbit coupling or phonons, as the bare bands' conductivity masses, averaged over each edge's carriers at 300 K", "program": "The DFT code and BoltzTraP2 26.3.1", "known_error": "In our tests against HSE06 with spin–orbit coupling, r²SCAN's mean masses were 8% off for the electrons of 12 semiconductors and 13% off for the holes of nine, which were mostly too light."}, "notes": ["A carrier's mass is the harmonic mean over directions.", "The distance to the next band is the least at one k-point, among the states within 0.1 eV of the edge.", "Coordinates of k are in the reciprocal axes of the conventional cell.", "The remaining notes are on the crystal's structure and ground state.", "The gap in r²SCAN is typically 20 to 30% too narrow, by our tests."], "caution": "Some of these results are doubtful; see the notes after them.", "values": {"electron_mass_mₑ": 0.26, "electron_masses_by_direction_mₑ": {"along b": 0.09, "along c": 2.9, "along a": 4.0}, "electron_density_of_states_mass_mₑ": 1.9, "effective_density_of_conduction_states_at_300_K_per_cm3": 6.7e+19, "conduction_bottom_at": "near k = (0.14, 0, 0.36)", "distance_to_the_next_conduction_band_eV": 0.0, "hole_mass_mₑ": 0.32, "hole_masses_by_direction_mₑ": {"along b": 0.11, "along a": 16, "along c": 16}, "hole_density_of_states_mass_mₑ": 2.0, "effective_density_of_valence_states_at_300_K_per_cm3": 7.1e+19, "valence_top_at": "Γ", "distance_to_the_next_valence_band_eV": 0.0}, "structure": {"cell": {"a": 8.303, "b": 5.101, "c": 8.463}, "sites": [["Rb", "4c", 0.1253, 0.25, 0.1358], ["In", "4c", 0.0593, 0.25, 0.551], ["H", "4c", 0.0838, 0.25, 0.7652], ["H", "4c", 0.274, 0.25, 0.4923]], "relaxed_in": "r²SCAN", "starting_structure": "a guess, made by putting other elements into another crystal's structure, and relaxing or resizing it with learned potentials"}, "ground_state": {"method": "r²SCAN", "program": "dft", "energy_above_hull_meV_per_atom": 12, "magnetic_order": "none"}, "notes_on_the_results": {"notes": ["HSE06 puts the conduction bottom at Γ, so the electrons' masses may differ from these.", "The remaining notes are on the crystal's structure and ground state.", "The crystal's relaxation moved far from the starting structure.", "The crystal lies 12 meV per atom above another structure of this formula, one from OQMD in space group Cmcm."]}, "run_times": {"this_property": ["r²SCAN single point with band energies, 6 runs (16 atoms, 24 k-points): from 7 s (bands at 39 k-points) to 44 s (bands at 250 k-points) on 16 vCPUs (Intel Xeon), summing to 1.9 min.", "r²SCAN single point with band energies (16 atoms, 24 k-points, bands at 1 k-point): 11 s on 4 vCPUs (Intel Xeon).", "BoltzTraP2, band interpolation and Boltzmann transport (16 atoms, 4 bands, 652 irreducible k-points): 16 s on 4 vCPUs (AMD EPYC).", "Together these used 32 vCPU-minutes."]}}